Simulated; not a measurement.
{"series": "The B step (close-packed, with a triangular microfacet) on Al(111)", "what_changes": "the terraces' width", "about": "These values are gathered from the members' own records, and the series may have further members that aren't given here. A pair of members is compared in the methods that have both. The methods disagree on it if two put it in opposite orders, each by more than any stated margin, and it's otherwise too close to tell if one is within that margin. Signs are counted likewise. A percentage is null where the mean size is within the margin. Agreement between methods doesn't show that they're right.", "quantities": [{"quantity": "the step's energy, in meV/Å", "methods_and_checks": ["Single points in VASP on PBEsol's structures, each stretched to the method's own bulk lattice, at 0 K and with no reconstruction. The slabs are about 24 Å thick, with 0.6 eV of smearing. The k-mesh is about 1.4 times as dense each way as our usual one. The method missed our check against 13 measured step energies: r²SCAN+rVV10 was within 20% on Cu, Ag, Pt and Pb, but far off on TiN(111) and Nb(110). Its dipoles were 28% and 76% under two measured ones."], "members": [{"member": "5.7 Å, on (331)", "r²SCAN+rVV10": 92.9, "PBEsol": 88.7, "RPBE": 73.3, "LDA": 87.3}, {"member": "8.2 Å, on (221)", "note": "The thinner slab moves PBEsol's dipole of 0.016 debye by 0.014, so the dipoles are only rough.", "r²SCAN+rVV10": 94.1, "PBEsol": 89.6, "RPBE": 73.8, "LDA": 88.1}, {"member": "10.7 Å, on (553)", "note": "The thinner slab moves PBEsol's dipole of 0.019 debye by 0.017, so the dipoles are only rough.", "r²SCAN+rVV10": 93.7, "PBEsol": 89.1, "RPBE": 73.0, "LDA": 87.5}, {"member": "15.6 Å, on (775)", "note": "The thinner slab moves PBEsol's dipole of 0.023 debye by 0.025, so the dipoles are only rough.", "r²SCAN+rVV10": 95.8, "PBEsol": 89.8, "RPBE": 73.3, "LDA": 88.2}], "agreement": {"margin": 3.0, "all methods": {"on_each_member's_sign": {"agree": 4, "disagree": 0}, "on_each_pair's_order": {"agree": 0, "disagree": 0, "too_close_to_tell": 6}}, "PBEsol against r²SCAN+rVV10": {"on_each_member's_sign": {"agree": 4, "disagree": 0}, "on_each_pair's_order": {"agree": 0, "disagree": 0, "too_close_to_tell": 6}, "mean_difference": -4.83, "mean_absolute_difference_as_percent_of_the_mean_size": 5.1, "mean_absolute_difference_in_changes_between_members_as_percent_of_their_mean_size": null}, "RPBE against r²SCAN+rVV10": {"on_each_member's_sign": {"agree": 4, "disagree": 0}, "on_each_pair's_order": {"agree": 0, "disagree": 0, "too_close_to_tell": 6}, "mean_difference": -20.8, "mean_absolute_difference_as_percent_of_the_mean_size": 22.1, "mean_absolute_difference_in_changes_between_members_as_percent_of_their_mean_size": null}, "LDA against r²SCAN+rVV10": {"on_each_member's_sign": {"agree": 4, "disagree": 0}, "on_each_pair's_order": {"agree": 0, "disagree": 0, "too_close_to_tell": 6}, "mean_difference": -6.35, "mean_absolute_difference_as_percent_of_the_mean_size": 6.7, "mean_absolute_difference_in_changes_between_members_as_percent_of_their_mean_size": null}}}, {"quantity": "the step's dipole, in debye for each period", "methods_and_checks": ["Single points in VASP on PBEsol's structures, each stretched to the method's own bulk lattice, at 0 K and with no reconstruction. The slabs are about 24 Å thick, with 0.6 eV of smearing. The k-mesh is about 1.4 times as dense each way as our usual one. The method missed our check against 13 measured step energies: r²SCAN+rVV10 was within 20% on Cu, Ag, Pt and Pb, but far off on TiN(111) and Nb(110). Its dipoles were 28% and 76% under two measured ones."], "members": [{"member": "5.7 Å, on (331)"}, {"member": "8.2 Å, on (221)", "note": "The thinner slab moves PBEsol's dipole of 0.016 debye by 0.014, so the dipoles are only rough."}, {"member": "10.7 Å, on (553)", "note": "The thinner slab moves PBEsol's dipole of 0.019 debye by 0.017, so the dipoles are only rough."}, {"member": "15.6 Å, on (775)", "note": "The thinner slab moves PBEsol's dipole of 0.023 debye by 0.025, so the dipoles are only rough."}]}]}